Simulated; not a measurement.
{"formula": "In2Se3", "space_group": "P-3m1", "property": "barrier to an ion's migration", "of": {"ion": "In", "charge": 3, "mechanism": "vacancy", "path": "the easiest"}, "method": {"name": "a search for hops in the learned potential PET-MAD, which gave no path to be calculated in r²SCAN+rVV10", "program": "UPET 0.3.1 and ASE 3.30", "known_error": "Ions with a charge of over 2, whose supercells err more, weren't tested against measurements, but plain r²SCAN missed 15 measured barriers of other vacancies by 0.12 eV on average."}, "notes": ["Within one search, any second potential only recalculates the energies, with no atom moved, and its figures aren't given here.", "The remaining notes are on the crystal's structure and ground state.", "A real form can lie above another if it is made at high pressure or temperature. DFT can also misrank two forms, as r²SCAN puts rutile above anatase, and hcp Co above bcc."], "caution": "The crystal's structure or ground state is in some doubt; see the notes after the results.", "structure": {"cell": {"a": 3.955, "c": 9.548}, "sites": [["In", "2d", "1/3", "2/3", 0.1947], ["Se", "1a", 0, 0, 0], ["Se", "2d", "1/3", "2/3", 0.6661]], "relaxed_in": "r²SCAN+rVV10", "starting_structure": "a calculated one from the Materials Project"}, "values": {"barrier_eV": null}, "ground_state": {"method": "r²SCAN+rVV10", "program": "dft", "energy_above_hull_meV_per_atom": 20, "magnetic_order": "none"}, "notes_on_the_results": {"notes": ["No barrier is given, since the perfect crystal is unstable in the learned potential PET-MAD: relaxed from small random shifts, its atoms end up to 0.4 Å from their sites, and its energy falls by 11 meV per atom, which is too far for the search to follow hops between those sites. That rests on structures that the potential relaxed and DFT didn't.", "The remaining notes are on the crystal's structure and ground state.", "The crystal lies 20 meV per atom above another structure of this formula, one built by analogy with a form of In₂S₃, in space group I4_1/amd.", "In r²SCAN+rVV10, a gap as narrow as this crystal's is often half the real one, or less."]}, "run_times": {"this_property": ["The learned potential PET-MAD, relaxations and nudged elastic bands for a vacancy's hops, unfinished (44 atoms): 20 s on 16 vCPUs (AMD EPYC)."]}}